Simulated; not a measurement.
{"formula": "RbLa2C6O6N6Cl", "space_group": "P6_3/m", "property": "elastic stiffness", "method": {"name": "r²SCAN, from the stresses under strains of about 1% with the atoms relaxed, at 0 K", "program": "dft", "known_error": "In our tests of r²SCAN on semiconductors and insulators without moments, the bulk modulus was typically 6% from the measured one (167 crystals), and the shear modulus 4%, mostly too high (57)."}, "notes": ["The constants are the independent ones, in Voigt's notation, with x along a and y in the plane of a and b.", "The first three moduli are a polycrystal's, as Hill's means of Reuss's and Voigt's bounds, and they give the sound speeds and the Debye temperature. The hydrostatic bulk modulus is a single crystal's, in the limit of zero pressure. The minimum conductivity is Cahill's estimate of what vibrations alone would carry in the same solid fully disordered, at high temperature, and isn't the crystal's.", "An elastically stable crystal can still have unstable vibrations.", "The remaining notes are on the crystal's structure and ground state.", "The gap in r²SCAN is typically 20 to 30% too narrow, by our tests."], "caution": "Some of these results are doubtful; see the notes after them.", "values": {"bulk_modulus_GPa": 59.4, "shear_modulus_GPa": 26.4, "young_modulus_GPa": 68.9, "poisson_ratio": 0.31, "elastically_stable": true, "elastic_constants_GPa": {"C11": 166, "C12": 60.8, "C13": 25.0, "C33": 60.7, "C44": 10.5}, "density_g_per_cm3": 3.69, "hydrostatic_bulk_modulus_GPa": 50.4, "bulk_modulus_bounds_GPa": [50.4, 68.3], "shear_modulus_bounds_GPa": [19.2, 33.6], "universal_anisotropy_index": 4.1, "bulk_over_shear_modulus": 2.25, "young_moduli_along_x_y_z_GPa": [140, 140, 55.2], "linear_compressibilities_along_x_y_z_per_TPa": [2.85, 2.85, 14.1], "longitudinal_sound_speed_km_per_s": 5.06, "transverse_sound_speed_km_per_s": 2.67, "mean_sound_speed_km_per_s": 2.99, "debye_temperature_K": 375, "minimum_lattice_thermal_conductivity_W_per_m_K": 1.0}, "structure": {"cell": {"a": 6.788, "c": 14.672}, "sites": [["Rb", "2c", "1/3", "2/3", 0.25], ["La", "4f", "1/3", "2/3", 0.5517], ["C", "12i", 0.0456, 0.2131, 0.0958], ["O", "12i", 0.0807, 0.4158, 0.0834], ["N", "12i", 0.0465, 0.2214, 0.5991], ["Cl", "2d", "2/3", "1/3", 0.25]], "relaxed_in": "r²SCAN", "starting_structure": "a calculated one from the Materials Project"}, "ground_state": {"method": "r²SCAN", "program": "dft", "energy_above_hull_meV_per_atom": 11, "magnetic_order": "none"}, "notes_on_the_results": {"notes": ["The crystal is so anisotropic that its polycrystal's moduli are only a rough guide."]}, "run_times": {"this_property": ["r²SCAN relaxation in a fixed cell for the elastic constants, 5 runs (44 atoms, 50 k-points): from 19 s (3 steps) to 59 s (5 steps) on 16 vCPUs (AMD EPYC), summing to 3.2 min."]}}